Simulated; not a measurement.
{"formula": "Rb2PdCl6", "space_group": "Fm-3m", "property": "large polarons", "method": {"name": "r²SCAN+rVV10, by Fröhlich's model and Feynman's solution of it, from the band masses, the Born charges and the vibrations at Γ, with the response to a field in r²SCAN", "program": "dft", "known_error": "In our tests on six simple semiconductors and halides, the electrons' coupling lay within 20% of the value that follows from measurements in five (listed by Devreese, arXiv:cond-mat/0004497) and was half of it in CuCl (whose measured phonon we took from memory), and holes, edges of d or f bands and compounds of Pb, Bi or Po weren't tested."}, "notes": ["Masses are in electron masses, at the polar phonons' energy from each band edge, and α is the Fröhlich coupling. The model leaves out short-range forces, which can trap a carrier whatever its α.", "The remaining notes are on the crystal's structure and ground state.", "In our tests on compounds of Rh, Ir, Pd, Pt or Au with oxygen or a halogen, the gap in r²SCAN+rVV10 was typically 30 to 50% narrower than HSE06's, which may itself be too wide."], "caution": "Some of these results are doubtful; see the notes after them.", "values": {"electron_frohlich_coupling": 2.48, "electron_polaron_binding_meV": 39, "electron_polaron_mass_m_e": 1.1, "hole_frohlich_coupling": 4.31, "hole_polaron_binding_meV": 69, "hole_polaron_mass_m_e": 5.9, "mean_longitudinal_polar_phonon_meV": 15}, "structure": {"cell": {"a": 9.789}, "sites": [["Rb", "8c", 0.25, 0.25, 0.25], ["Pd", "4a", 0, 0, 0], ["Cl", "24e", 0.238, 0, 0]], "relaxed_in": "r²SCAN+rVV10", "starting_structure": "a calculated one from the Materials Project"}, "ground_state": {"method": "r²SCAN+rVV10", "program": "dft", "energy_above_hull_meV_per_atom": 0, "magnetic_order": "none"}, "notes_on_the_results": {"notes": ["ε∞ is 3.68 and ε₀ is 5.76, and 1/ε∞ − 1/ε₀, as a mean over directions, is 0.0984. The longitudinal polar modes that screen most lie between 12 and 44 meV. One mean stands for them only roughly.", "Electrons, at X: the conductivity mass is 0.66, and α uses ⟨√m⟩² = 0.66. Summed over the polar modes, α is 2.48, and with a mean phonon of 15 meV the length √(ħ/2mω) is 19.6 Å. The polaron is bound by 38.5 meV, and its mass is 1.1.", "Holes, at Γ: the conductivity mass is 1.8, and α uses ⟨√m⟩² = 2.0, over 3 bands. Summed over the polar modes, α is 4.31, and with a mean phonon of 15 meV the length √(ħ/2mω) is 11.2 Å. The polaron is bound by 69.1 meV, and its mass is 5.9. The bands' mixing, which is left out, would make the polaron heavier. By direction and band, the masses run from about 0.97 to 17 or more, so one mass stands for them only roughly. At 0.64 Å⁻¹ from this edge the band is still within 0.03 eV of it, where even the heaviest fitted mass would put it 0.09 eV away. So the band is flatter along that way than the model takes it to be, or has another valley there, and these carriers' values are rough.", "With so narrow a calculated gap, ε∞ and a light band's mass can be far off, and the polarons' values with them."]}, "run_times": {"this_property": ["r²SCAN+rVV10 finite-difference Γ-point phonons with their ground state (9 atoms, 5×5×5 k-mesh): 21 s on 16 vCPUs (AMD EPYC).", "r²SCAN DFPT permittivity and Born charges with their ground state (9 atoms, 5×5×5 k-mesh, further k-points of its own for the field's response): 10 s on 16 vCPUs (AMD EPYC).", "r²SCAN+rVV10 single point with band energies, 2 runs (9 atoms, 4×4×4 k-mesh): 12 s (bands at 49 k-points) and 13 s (bands at 56 k-points) on 4 vCPUs (AMD EPYC).", "Together these used 9.9 vCPU-minutes."]}}